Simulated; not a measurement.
{"formula": "Ba2BiNbO6", "space_group": "R-3", "property": "electronic permittivity and Born charges", "method": {"name": "HSE06 perturbation theory, with the ions held, on the structure from r²SCAN", "program": "dft", "known_error": "In our tests of HSE06 on 19 crystals without moments, the electronic permittivity was typically 2% from the measured one, and at worst 35% too low."}, "notes": ["The indices and the reflectance, at normal incidence, hold well below the gap and above the vibrations, and the polarisability is by Clausius and Mossotti's relation. A single permittivity is a mean over directions, and the single index and the reflectance follow from the mean electronic permittivity. The principal indices are listed lowest first, and the birefringence is their spread.", "Tensors have x along a and y in the plane of a and b, and a Born tensor is that of the atom at its site's listed position, with a row for each direction of the field.", "The structure's stability wasn't tested in HSE06.", "The values leave out spin–orbit coupling.", "The remaining notes are on the crystal's structure and ground state.", "With spin–orbit coupling a gap in r²SCAN is usually too narrow, so it needn't be nearer the real one than the gap without."], "structure": {"cell": {"a": 6.095, "c": 14.709}, "sites": [["Ba", "6c", 0, 0, 0.2512], ["Bi", "3a", 0, 0, 0], ["Nb", "3b", 0, 0, 0.5], ["O", "18f", 0.0297, 0.4612, 0.2446]], "relaxed_in": "r²SCAN", "starting_structure": "a calculated one from the Materials Project"}, "values": {"electronic_permittivity": 5.11, "refractive_index": 2.26, "principal_refractive_indices": [2.248, 2.266, 2.266], "birefringence": 0.018, "reflectance_below_the_gap": 0.149, "electronic_polarisability_Å3_per_formula_unit": 21.8, "electronic_permittivity_tensor": [[5.13, 0, 0], [0, 5.13, 0], [0, 0, 5.05]], "born_charges_e": [{"site": "Ba", "mean": 2.73, "tensor": [[2.79, 0.01, 0], [-0.01, 2.79, 0], [0, 0, 2.62]]}, {"site": "Bi", "mean": 5.56, "tensor": [[5.74, -0.41, 0], [0.41, 5.74, 0], [0, 0, 5.22]]}, {"site": "Nb", "mean": 8.07, "tensor": [[8.05, 0.35, 0], [-0.35, 8.05, 0], [0, 0, 8.1]]}, {"site": "O", "mean": -3.18, "tensor": [[-3.81, -1.21, 1.66], [-1.22, -2.65, 1.07], [1.77, 1.07, -3.1]]}]}, "ground_state": {"method": "r²SCAN", "program": "dft", "energy_above_hull_meV_per_atom": 22, "magnetic_order": "none"}, "notes_on_the_results": {"notes": ["The remaining notes are on the crystal's structure and ground state.", "Without spin–orbit coupling, a wide gap in r²SCAN of an oxide of Bi is typically within about 10% of the measured edge of absorption."]}, "run_times": {"this_property": ["HSE06 single point (10 atoms, 3×3×3 k-mesh): 5 s on 16 vCPUs (AMD EPYC).", "HSE06 DFPT permittivity and Born charges with their ground state (10 atoms, 3×3×3 k-mesh, further k-points of its own for the field's response): 86 s on 16 vCPUs (Intel Xeon).", "Together these used 24 vCPU-minutes."]}}